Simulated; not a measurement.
{"formula": "CdSe", "space_group": "P6_3mc", "property": "Seebeck coefficient against doping and temperature", "of": {"carriers": "electrons"}, "method": {"name": "Boltzmann equation at a constant relaxation time, on r²SCAN's bands with spin–orbit coupling and without rVV10", "program": "The DFT code and BoltzTraP2 26.3.1", "known_error": "In our only tests with gaps over 1 eV in r²SCAN, on three oxides and TiCoSb, whose gaps reach 2.2 eV, it fell short of all 14 measured coefficients, typically by a third."}, "notes": ["BoltzTraP2 interpolated the bands from 80 k-points that symmetry leaves distinct, and misses further points near the edges by about 1 meV.", "Each mass is that of one parabolic band with as many electrons and the same conductivity or Seebeck coefficient.", "The values without an axis are for grains of all orientations side by side.", "While one sign of carrier conducts, the coefficient depends on how the relaxation time changes with energy, and not on its length. The second set of values has scattering in proportion to the density of states, which in doped crystals missed measurements by more, nearly always falling short, and sometimes had the wrong sign.", "The highest power factor is sought among the dopings of 10¹⁷ to 10²¹ per cm³ that give the coefficient the carriers' own sign, and leave the Fermi level within 0.5 eV of the gap.", "Doping only moves the Fermi level in the static crystal's bands, which is crude at 10²¹ per cm³. Phonon drag and polarons are left out, and whether the crystal can be so doped or so heated isn't calculated."], "caution": "Some of these results are doubtful; see the notes after them.", "values": {"net_doping_per_cm3": [1e+18, 1e+19, 1e+20, 1e+21], "seebeck_coefficient_microvolt_per_K": {"300 K": [-208, -69, null, null], "600 K": [-298, -128, null, null], "900 K": [-355, -174, null, null]}, "seebeck_coefficient_with_scattering_by_density_of_states_microvolt_per_K": {"300 K": [-158, -36, null, null], "600 K": [-239, -77, null, null], "900 K": [-291, -114, null, null]}, "seebeck_coefficient_by_axis_microvolt_per_K": {"a": {"300 K": [-208, -69, null, null], "600 K": [-298, -128, null, null], "900 K": [-355, -174, null, null]}, "c": {"300 K": [-208, -69, null, null], "600 K": [-298, -128, null, null], "900 K": [-356, -175, null, null]}}, "conductivity_over_relaxation_time_1e18_per_ohm_m_s": {"300 K": [0.25, 2.2, null, null], "600 K": [0.23, 2.1, null, null], "900 K": [0.21, 2.0, null, null]}, "conductivity_over_relaxation_time_by_axis_1e18_per_ohm_m_s": {"a": {"300 K": [0.25, 2.1, null, null], "600 K": [0.22, 2.0, null, null], "900 K": [0.2, 1.9, null, null]}, "c": {"300 K": [0.27, 2.3, null, null], "600 K": [0.24, 2.2, null, null], "900 K": [0.22, 2.1, null, null]}}, "undoped_seebeck_coefficient_microvolt_per_K": {"600 K": -696, "900 K": -462}, "undoped_seebeck_coefficient_with_scattering_by_density_of_states_microvolt_per_K": {"600 K": -852, "900 K": -562}, "undoped_seebeck_coefficient_by_axis_microvolt_per_K": {"a": {"600 K": -684, "900 K": -454}, "c": {"600 K": -719, "900 K": -476}}, "undoped_conductivity_over_relaxation_time_1e18_per_ohm_m_s": {"600 K": 0.00018, "900 K": 0.0095}, "undoped_conductivity_over_relaxation_time_by_axis_1e18_per_ohm_m_s": {"a": {"600 K": 0.00018, "900 K": 0.0093}, "c": {"600 K": 0.00019, "900 K": 0.0099}}, "undoped_carriers_of_each_sign_per_cm3": {"600 K": 710000000000000.0, "900 K": 4e+16}, "fermi_level_above_the_conduction_band_bottom_eV": {"300 K": [0.02, 0.15, null, null], "600 K": [-0.04, 0.13, null, null], "900 K": [-0.12, 0.1, null, null]}, "conductivity_mass_in_electron_masses": {"300 K": [0.11, 0.13, null, null], "600 K": [0.12, 0.13, null, null], "900 K": [0.13, 0.14, null, null]}, "seebeck_mass_in_electron_masses": {"300 K": [0.1, 0.11, null, null], "600 K": [0.11, 0.11, null, null], "900 K": [0.11, 0.12, null, null]}, "highest_power_factor_over_relaxation_time_1e10_W_per_m_K2_s": {"300 K": 1.2, "600 K": 3.4, "900 K": 6.2}, "doping_at_that_power_factor_per_cm3": {"300 K": 3e+18, "600 K": 9e+18, "900 K": 2e+19}, "seebeck_coefficient_at_that_power_factor_microvolt_per_K": {"300 K": -134, "600 K": -135, "900 K": -132}, "gap_of_these_bands_eV": 1.03}, "structure": {"cell": {"a": 4.317, "c": 7.041}, "sites": [["Cd", "2b", "1/3", "2/3", 0], ["Se", "2b", "1/3", "2/3", 0.3759]], "relaxed_in": "r²SCAN+rVV10", "starting_structure": "a measured one from the Crystallography Open Database"}, "ground_state": {"method": "r²SCAN+rVV10", "program": "dft", "energy_above_hull_meV_per_atom": 0, "magnetic_order": "none"}, "notes_on_the_results": {"notes": ["The bands have a gap of 1.03 eV, against a gap of 1.14 eV without spin–orbit coupling.", "Within 0.3 eV of their bottom, the conduction bands have minima at Γ (one valley).", "The undoped values hang on the gap, and the coefficient above all on the assumption that electrons and holes have the same relaxation time. At 600 and 900 K they hold only for a perfect crystal, since a real one's defects can outnumber so few carriers. At 600 K the coefficient can be tens of μV/K off, since the sums count no state over 18 kT from the Fermi level. At 300 K the gap is too wide for the sums to give them.", "A null Seebeck coefficient at one doping is where the Fermi level would lie over 0.5 eV beyond the gap, which wasn't calculated.", "The remaining notes are on the crystal's structure and ground state.", "At its size, the gap in r²SCAN+rVV10 is typically 20 to 40% too narrow, by our tests, and can be under half the real one."]}, "run_times": {"this_property": ["r²SCAN single point, 2 runs (4 atoms): 3 s (108 k-points) and 7 s (486 k-points) on 4 vCPUs (Intel Xeon).", "r²SCAN single point with band energies, 2 runs (4 atoms, 108 k-points): 3 s (bands at 3 k-points) and 8 s (bands at 64 k-points) on 4 vCPUs (Intel Xeon).", "r²SCAN+SOC single point with band energies, 4 runs (4 atoms, 108 k-points): from 33 s (bands at 3 k-points) to 57 s (bands at 48 k-points) on 4 vCPUs, summing to 2.7 min.", "BoltzTraP2, band interpolation and Boltzmann transport (4 atoms, 12 bands, 80 irreducible k-points): 32 s on 4 vCPUs (AMD EPYC).", "BoltzTraP2, band interpolation and search for valleys (4 atoms, 12 bands, 80 irreducible k-points): 26 s on 4 vCPUs (AMD EPYC).", "Together these used 16 vCPU-minutes."]}}